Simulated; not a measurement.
{"formula": "VPt", "space_group": "P4/mmm", "property": "electric field gradients and quadrupole couplings", "method": {"name": "r²SCAN", "program": "dft", "known_error": "In our tests on 74 crystals, none a known magnet or with a U, 83 quadrupole couplings lay typically 10% from the measured ones, but small ones can be far off, and in four salts with nearly degenerate d orbitals Fe's Mössbauer splittings were mostly 1.6 to 3 times too large."}, "notes": ["The gradients are for atoms at rest. Vzz is the tensor's principal value of largest size. A coupling is the size of eQVzz/h, for the isotope's tabulated quadrupole moment Q (Stone, IAEA, INDC(NDS)-0833, 2021).", "Spin–orbit coupling is left out, which can move the gradients at and beside Pt. In our tests it moved some heavy elements' by next to nothing, and Bi's in Bi₂Se₃ by over half.", "The gradients are those of the magnetic state, whose order, uneven filling of the orbitals or slight distortion can give a site a gradient or an asymmetry that the structure's symmetry forbids. Where it makes a site's atoms differ, the largest is given. An NQR line leaves out the hyperfine field of that order, which would split it.", "The remaining notes are on the crystal's structure and ground state.", "A real form can lie above another if it is made at high pressure or temperature. DFT can also misrank two forms, as r²SCAN puts rutile above anatase, and hcp Co above bcc.", "r²SCAN can give a metal moments that are too large, or that the real one lacks, and can choose the wrong order."], "caution": "The crystal's structure or ground state is in some doubt; see the notes after the results.", "values": {"sites": {"V": {"Vzz_1e21_V_per_m2": 2.24, "asymmetry": 0.0, "Vzz_axis": "along c", "isotope": "51V", "quadrupole_coupling_size_MHz": 2.82, "highest_NQR_line_MHz": 0.603}, "Pt": {"Vzz_1e21_V_per_m2": null}}}, "structure": {"cell": {"a": 2.706, "c": 3.878}, "sites": [["V", "1a", 0, 0, 0], ["Pt", "1d", 0.5, 0.5, 0.5]], "relaxed_in": "r²SCAN", "starting_structure": "a measured one from the Crystallography Open Database"}, "ground_state": {"method": "r²SCAN", "program": "dft", "energy_above_hull_meV_per_atom": 41, "magnetic_order": "antiferromagnetic"}, "notes_on_the_results": {"notes": ["In 10²¹ V/m², Vzz comes out as −2.95 (asymmetry 0.00) at Pt. That isn't given as a value, since it's what is left of large parts that cancel, on which our codes have disagreed.", "By Löwdin's projections, V's d orbitals hold 3.90 electrons, and dxy + dx²−y² − (dxz + dyz)/2 − dz² is +0.27, with z along the axis of Vzz. These counts move charge from anions to cations, so they compare only between sites with like neighbours, and to about 0.03 electron. A positive imbalance makes Vzz more positive, but uneven p orbitals, which aren't counted, often outweigh it.", "The remaining notes are on the crystal's structure and ground state.", "The crystal lies 41 meV per atom above another structure of this formula, one from the Materials Project in space group Pmma."]}, "run_times": {"this_property": ["r²SCAN single point with electric field gradients, 2 runs (4 atoms, spin-polarised): 22 s (6,750 k-points) and 32 s (17,640 k-points) on 16 vCPUs (AMD EPYC).", "r²SCAN single point (4 atoms, 3,456 k-points, spin-polarised): 38 s on 4 vCPUs (AMD EPYC).", "Together these used 17 vCPU-minutes."]}}